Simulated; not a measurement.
{"formula": "TlAsS2", "space_group": "P2_1/c", "property": "relaxed structure and ground state", "method": {"name": "PBE", "program": "dft", "in_general": "The crystal is relaxed with density functional theory in a plane-wave PAW code, using PBE, a GGA functional, with spin. DFT starts from a learned potential's guess (PET-MAD or PET-OMat) where that lies near the starting structure, and from the starting structure too where the guess goes far. A few collinear magnetic orders are tried wherever a moment survives, and the relaxation keeps the starting symmetry unless such an order lowers it. All this is at 0 K, for perfectly ordered crystals, without zero-point energy, spin–orbit coupling, a Hubbard U or long-range dispersion forces.", "caveats": ["Spin–orbit coupling, which is left out, may narrow this gap. In our tests on 202 insulators with thallium, pooled over methods from PBE and r²SCAN to hybrids and G₀W₀, it took 0.15 eV off the gap in the median, and up to 1.0."]}, "values": {"volume_Å3_per_atom": 28.96, "density_g_per_cm3": 4.92, "formation_energy_eV_per_atom": -0.277, "band_gap_eV": 1.73, "least_direct_gap_eV": 1.75, "magnetic_order": "none"}, "structure": {"cell": {"a": 6.322, "b": 11.646, "c": 13.082, "beta": 105.78}, "sites": [["Tl", "4e", 0.1492, 0.177, 0.0603], ["Tl", "4e", 0.2711, 0.558, 0.8884], ["As", "4e", 0.2357, 0.6683, 0.2021], ["As", "4e", 0.4623, 0.0902, 0.8558], ["S", "4e", 0.1929, 0.563, 0.6507], ["S", "4e", 0.2699, 0.0323, 0.6833], ["S", "4e", 0.294, 0.6854, 0.3756], ["S", "4e", 0.4197, 0.2135, 0.3227]], "relaxed_in": "PBE", "starting_structure": "a measured one from the Crystallography Open Database", "before_relaxation": {"space_group": "P2_1/c", "cell": {"a": 6.114, "b": 11.313, "c": 12.296, "beta": 104.21}, "sites": [["Tl", "4e", 0.1628, 0.1879, 0.0523], ["Tl", "4e", 0.2644, 0.5557, 0.8989], ["As", "4e", 0.227, 0.6649, 0.1948], ["As", "4e", 0.466, 0.0863, 0.8647], ["S", "4e", 0.188, 0.557, 0.651], ["S", "4e", 0.271, 0.039, 0.683], ["S", "4e", 0.285, 0.689, 0.378], ["S", "4e", 0.425, 0.212, 0.333]]}}, "measured": ["Measured at an unlisted temperature: a = 6.114 Å, b = 11.313 Å, c = 12.296 Å and β = 104.21° (Balić-Žunić et al., Neues Jahrbuch für Mineralogie, Abhandlungen 168, 213, 1995; COD 9011731). The relaxed volume is 12.4% larger. In the measured cell, the relaxed fractional coordinates put every atom within 0.19 Å of its measured place."], "notes_on_the_results": {"notes": ["Relaxed TlAsS₂: space group P2_1/c, 32 atoms in the primitive cell, 28.96 Å³ per atom, 4.92 g/cm³", "Neighbours: Tl1 has 5 S at 3.02 to 3.42 Å [1 more S at 3.74 Å]. Tl2 has 5 S at 3.00 to 3.47 Å and 1 Tl at 3.76 Å [1 more S at 4.00 Å]. As1 and As2 have 3 S at 2.21 to 2.36 Å [AsS₃ trigonal pyramid]. S1 and S3 have 1 As at 2.21 to 2.23 Å and 3 Tl at 3.00 to 3.39 Å. S2 and S4 have 2 As at 2.33 to 2.36 Å (100 to 103° apart) and 2 Tl at 3.30 to 3.47 Å.", "DFT ends in this structure both from the starting structure and from a learned potential's guess.", "Formation energy: −0.277 eV per atom, from hcp Tl (space group P6_3/mmc), grey As (space group R-3m) and orthorhombic S₈ (space group Fddd).", "Magnetism: no moments survive from a start with parallel spins.", "Band gap (PBE): 1.73 eV, indirect, from a point near k = (0.44, 0, −0.41) to a point near k = (0.44, 0.1, 0.2). At their nearest, the two edges' k-points lie 0.19 Å⁻¹ apart. The least direct gap is 1.75 eV, at the zone-boundary point k = (0.5, 0, 0). Spin–orbit coupling, which is left out, may narrow this gap. In our tests on 202 insulators with thallium, pooled over methods from PBE and r²SCAN to hybrids and G₀W₀, it took 0.15 eV off the gap in the median, and up to 1.0. Here k is in the reciprocal axes of the conventional cell."]}, "run_times": {"this_calculation": ["The learned potential PET-MAD, first guess at the structure, which DFT may not use (32 atoms): 12 s on 4 vCPUs (Intel Xeon).", "PBE single point, 2 runs (32 atoms, 12 k-points, spin-polarised): 60 to 63 s each on 4 vCPUs (Intel Xeon).", "PBE relaxation, 4 runs (32 atoms): from 21 s (54 k-points, 2 steps) to 39 s (12 k-points, 11 steps) on 16 vCPUs, summing to 1.9 min.", "PBE single point with band energies, 4 runs (32 atoms, 12 k-points): from 12 s (bands at 10 k-points) to 40 s (bands at 63 k-points) on 16 vCPUs, summing to 91 s.", "Together these used 64 vCPU-minutes."]}}